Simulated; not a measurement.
{"property": "how strain changes a hop's barrier", "host": "zinc-blende GaAs", "formula": "GaAs", "defect": "an interstitial Li", "symbol": "Li_i", "method": "Plane-wave PAW DFT, in a supercell of 256 sites with one k-point away from Γ, Gaussian smearing of 0.01 eV and no symmetry, at 0 K and without vibrations, dispersion or spin–orbit coupling. The starts are the lowest form and the highest saddle of the lowest path for long-range travel that a search with elastic bands had found in r²SCAN, without strain and with an older build. r²SCAN relaxed the atoms to 0.005 eV/Å without strain, and to 0.01 at each strain of the series. The saddle, to twice those forces, came from a minimum-mode search that tested its curvature and order once but not its ends, and was mostly followed by relaxations across that mode and our own Newton steps along it. HSE06 and PBEsol each moved the atoms again, without strain. Each method has its own lattice and elastic constants, and its cutoff's middle is 450 eV in r²SCAN, 390 eV in HSE06 and 390 eV in PBEsol. Each relaxed cell was searched for lower electronic states. A strained one starts from the unstrained structure and magnetic order, so another form may come lower under strain. Dipoles come from the stress less the perfect supercell's, averaged over the defect's own symmetry. Charged formation energies have Kumagai and Oba's correction, with r²SCAN's static permittivity and its slope in the strain. Their dipoles take the band edge's own slope, in place of the program's estimated offset. A barrier is a plain difference of energies.", "known_error": "This kind missed its check against measurements. The main methods missed five measured migration volumes, all small, by 93% of their mean size on average. Only one was in a host with a gap, germanium, where r²SCAN has the right sign but over twice the size. No saddle's anisotropy was checked. A migration volume can depend on the supercell's size, mostly in oxides and Ge. In r²SCAN a larger supercell changed 13 of 77 migration volumes by over 10% and 0.5 Å³, with a median of 19% among those. Ten of them were among the 32 in oxides, and two among the five in Ge.", "definitions": "Strain and stress are positive in tension. The conventional cell's a lies along x and its b in the plane of x and y, and tensors are listed as xx, yy, zz, yz, xz and xy. The elastic dipole is minus the formation energy's slope in the strain, with the atoms' chemical potentials fixed. The relaxation volume is that energy's slope in the pressure, where 1 Å³ is 6.24 meV/GPa. It's the crystal's change of volume at a fixed number of sites. An atom's listed neighbours are only its nearest, and may leave out bonds that are over about a tenth longer. A charged defect's values depend on where its electrons go, and have the Fermi level tied to the valence band's top unless they name the conduction band. Where a strain splits either edge, dipoles and slopes take its mean. The barrier is the saddle's energy over the lowest form's, which needn't lie beside it, and leaves out the defect's formation. The migration dipole is the saddle's less the mean over the lowest form's orientations, and a positive migration volume means that pressure raises the barrier. Under biaxial strain the crystal is a film on the named plane with a free face, and under uniaxial stress a bar along the named direction with free sides, both by linear elasticity. Slopes are for the printed orientation under each equivalent plane or direction. The series takes at each sign the one that lowers the energy most, as if the defect could turn, and does so for the form and the saddle separately, so it gives the easiest copy of this hop, which needn't be enough for long-range travel. The barrier's slopes hold only while a strain splits the lowest form's orientations by less than kT.", "notes": ["Another form lay within 0.15 eV of the lowest, and could fall below it under strain.", "This charge needn't be the stable one at a given Fermi level."], "host_crystal": {"space_group": "F-43m", "a_b_c_Å": {"r²SCAN": [5.668, 5.668, 5.668], "HSE06": [5.684, 5.684, 5.684], "PBEsol": [5.659, 5.659, 5.659]}, "volume_per_atom_Å3": {"r²SCAN": 22.76, "HSE06": 22.95, "PBEsol": 22.66}, "bulk_modulus_GPa": {"r²SCAN": 72, "HSE06": 72, "PBEsol": 69}, "elastic_constants_in_r²SCAN_GPa": {"C11": 117, "C12": 50, "C44": 60}, "band_gap_eV": {"r²SCAN": 0.96, "HSE06": 1.28, "PBEsol": 0.43}, "gap_under_pressure_meV_per_GPa": {"r²SCAN": 110.7, "HSE06": 117.0, "PBEsol": 107.0}}, "lowest_form": {"charge": 1, "net_spin_μB": 0, "structure_in_r²SCAN": {"point_group_within_0.04_Å": "-43m", "in_words": "One Li lies between the sites, with 4 As at 2.50 Å and 6 Ga at 2.89 Å.", "nearest_atoms_Å": ["Li 0.00 0.00 0.00", "As 1.44 -1.44 -1.44", "As 1.44 1.44 1.44", "As -1.44 1.44 -1.44", "As -1.44 -1.44 1.44", "Ga 0.00 0.00 2.89", "Ga -2.89 0.00 0.00", "Ga 2.89 0.00 0.00", "Ga 0.00 -2.89 0.00", "Ga 0.00 2.89 0.00", "Ga 0.00 0.00 -2.89"]}, "Bader_charges_and_volumes_in_r²SCAN": "Li +0.87 e and 3.3 Å³; the perfect host's As -0.77 e and 28.9 Å³; the perfect host's Ga +0.77 e and 16.6 Å³", "elastic_dipole_eV": {"r²SCAN": [4.3, 4.3, 4.3, 0.0, 0.0, 0.0], "HSE06": [4.1, 4.1, 4.1, 0.0, 0.0, 0.0], "PBEsol": [4.1, 4.1, 4.1, 0.0, 0.0, 0.0]}, "relaxation_volume_Å3": {"r²SCAN": 9.6, "HSE06": 9.1, "PBEsol": 9.6}, "relaxation_volume_with_the_Fermi_level_at_the_conduction_band_Å3": {"r²SCAN": 27.3, "HSE06": 27.9, "PBEsol": 26.7}}, "saddle": {"charge": 1, "net_spin_μB": 0, "structure_in_r²SCAN": {"point_group_within_0.04_Å": "3m", "in_words": "One Li lies between the sites, with 3 As at 2.42 Å and 3 Ga at 2.51 Å.", "nearest_atoms_Å": ["Li 0.00 0.00 0.00", "As -0.72 -2.19 0.72", "As 2.19 0.72 0.72", "As -0.72 0.72 -2.19", "Ga 0.79 -0.79 2.25", "Ga -2.25 -0.79 -0.79", "Ga 0.79 2.25 -0.79"]}, "Bader_charges_and_volumes_in_r²SCAN": "Li +0.86 e and 3.3 Å³", "elastic_dipole_eV": {"r²SCAN": [5.4, 5.4, 5.4, -0.8, 0.8, 0.8], "HSE06": [5.2, 5.2, 5.2, -0.8, 0.8, 0.8], "PBEsol": [5.2, 5.2, 5.2, -0.8, 0.8, 0.8]}, "relaxation_volume_Å3": {"r²SCAN": 12.0, "HSE06": 11.5, "PBEsol": 11.9}, "relaxation_volume_with_the_Fermi_level_at_the_conduction_band_Å3": {"r²SCAN": 29.7, "HSE06": 30.2, "PBEsol": 29.0}}, "hop": {"largest_moves_between_its_ends": "Li by (-1.4, 1.4, 1.4) Å", "barrier_eV": {"r²SCAN": 0.52, "HSE06": 0.52, "PBEsol": 0.49}, "migration_dipole_eV": {"r²SCAN": [1.1, 1.1, 1.1, -0.8, 0.8, 0.8], "HSE06": [1.0, 1.0, 1.0, -0.8, 0.8, 0.8], "PBEsol": [1.0, 1.0, 1.0, -0.8, 0.8, 0.8]}, "migration_volume_Å3": {"r²SCAN": 2.4, "HSE06": 2.3, "PBEsol": 2.3}, "slopes_of_the_barrier": {"meV_per_%_of_biaxial_strain": {"(0 0 1), (0 1 0), (1 0 0)": {"r²SCAN": -12, "HSE06": -12, "PBEsol": -11}}, "meV_per_%_of_strain_under_uniaxial_stress": {"[1 1 0], [0 1 -1], [1 0 1]": {"r²SCAN": -15, "HSE06": -14, "PBEsol": -14}, "[1 -1 0], [1 0 -1], [0 1 1]": {"r²SCAN": 2, "HSE06": 2, "PBEsol": 3}}}, "classical_rates_with_an_assumed_prefactor_of_1e13_per_s": {"at_400_°C": {"log10_of_hops_per_s": {"r²SCAN": 9.1, "HSE06": 9.1, "PBEsol": 9.4}, "factor_at_1_GPa_of_pressure": {"r²SCAN": 0.77, "HSE06": 0.78, "PBEsol": 0.78}, "range_of_the_methods_in_decades": 0.3}}}, "agreement_of_the_methods": "Each of the defect's volumes and slopes has 3 methods. Of the 7 that aren't close to zero, they agree on every sign, and their range is a median 4% of the largest size.", "series_in_r²SCAN": {"hydrostatic_pressure": {"volume_change_%": [-1.5, 0.0, 1.5], "pressure_GPa": [1.13, 0.0, -1.05], "lowest_form": {"mean_distance_from_Li_to_its_4_nearest_As_Å": [2.488, 2.5, 2.511]}, "saddle": {"mean_distance_from_Li_to_its_3_nearest_As_Å": [2.403, 2.415, 2.426]}, "barrier_eV": [0.536, 0.52, 0.504]}, "biaxial_strain_on_(0 0 1)_unless_another_is_named": {"strain_%": [-2.0, -1.0, 0.0, 1.0, 2.0], "stress_GPa": [-2.68, -1.29, 0.0, 1.2, 2.31], "volume_change_per_unit_strain": 1.15, "lowest_form": {"mean_distance_from_Li_to_its_4_nearest_As_Å": [2.483, 2.491, 2.5, 2.509, 2.517]}, "saddle": {"mean_distance_from_Li_to_its_3_nearest_As_Å": [2.397, 2.406, 2.415, 2.423, 2.432]}, "barrier_eV": [0.542, 0.532, 0.52, 0.507, 0.493]}, "uniaxial_stress_along_[1 1 0]_unless_another_is_named": {"strain_%": [-1.0, 0.0, 1.0], "stress_GPa": [-1.26, 0.0, 1.19], "volume_change_per_unit_strain": 0.56, "lowest_form": {"mean_distance_from_Li_to_its_4_nearest_As_Å": [2.496, 2.5, 2.504]}, "saddle": {"direction": ["[1 -1 0]", null, "[1 1 0]"], "mean_distance_from_Li_to_its_3_nearest_As_Å": [2.413, 2.415, 2.421]}, "barrier_eV": [0.517, 0.52, 0.506]}}, "run_times": ["r²SCAN relaxation and search for lower states of the perfect supercell, in the DFT code (256 atoms): 281 s on 32 vCPUs (AMD EPYC).", "r²SCAN relaxation and search for lower states, in the DFT code (257 atoms): 421 s on 32 vCPUs (AMD EPYC).", "r²SCAN relaxations and searches for lower states under strain of the perfect supercell, in the DFT code, 4 runs (256 atoms): 476 to 838 s each on 32 vCPUs (AMD EPYC).", "r²SCAN relaxations and searches for lower states under strain, in the DFT code (257 atoms): 2,725 s on 32 vCPUs (AMD EPYC).", "r²SCAN saddle search and search for lower states, in the DFT code (257 atoms): 1,424 s on 32 vCPUs (AMD EPYC).", "r²SCAN saddle searches and searches for lower states under strain, in the DFT code (257 atoms): 3,159 s on 32 vCPUs (AMD EPYC).", "HSE06 relaxation and search for lower states of the perfect supercell, in the DFT code (256 atoms): 90 s on one H200.", "HSE06 relaxation and search for lower states, in the DFT code (257 atoms): 89 s on one H200.", "HSE06 saddle search and search for lower states, in the DFT code (257 atoms): 90 s on one H200.", "PBEsol relaxation and search for lower states of the perfect supercell, in the DFT code (256 atoms): 171 s on 32 vCPUs (AMD EPYC).", "PBEsol relaxation and search for lower states, in the DFT code (257 atoms): 187 s on 32 vCPUs (AMD EPYC).", "PBEsol saddle search and search for lower states, in the DFT code (257 atoms): 353 s on 32 vCPUs (AMD EPYC)."]}